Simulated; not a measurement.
{"what": "Decomposition of cyclo[C(CCH)CHCHCHCHCH] in the gas", "formula": "C8H6", "about": "The first step by which one uncharged molecule falls into two, in the gas, which competes with atomic layer deposition. Routes of several steps, chains of radicals, reactions between molecules and those on surfaces weren't searched, and any of them can be far faster. The molecule is a precursor, a co-reactant or a possible by-product of a cycle that deposits a conductor, and may never have been made. Formulas show which atoms are joined, and no multiple bonds.", "method": {"program": "The DFT code, in Gaussian basis sets, with all electrons and scalar relativity (X2C), but for the values that are marked as in plane waves.", "search": "The learned potential OrbMol-v2 searched each species' shapes, conformers and spins. It also ranked the breaking of every bond outside a ring, and the usual eliminations, in which an atom or group moves through a ring of up to six to another that then leaves. It sought the saddles of up to six with low products. DFT followed the loss of each ligand from a metal, and what the potential found likeliest of the rest. Retro-ene steps, those that break two bonds of a ring, and most within one alkyl group weren't searched.", "structures": "The lowest few forms of each low spin, and the saddles, were relaxed in PBE0-D3(BJ), which also gave the harmonic vibrations. That used x2c-TZVPPall on C and H, and the energies' basis on other atoms.", "energies": "Single points on those structures, each with a search for lower electronic states, in x2c-TZVPPall (quadruple zeta from K on) with added diffuse functions, and with no counterpoise correction. Open shells are unrestricted, and so is a singlet where that lowers it. Each species has the spin that is lowest in ωB97M-V, which is the main method, and a saddle has the molecule's. ωB97M(2) is a double hybrid, which can fail badly for a partly filled d shell.", "CCSD(T)": "On restricted Hartree–Fock orbitals, in x2c-TZVPPall, plus MP2's change on going to x2c-QZVPPall with added diffuse functions. Hf to Hg instead have cc-pwCVTZ-PP and cc-pwCVQZ-PP, with core potentials. The valence is correlated, with any shells just under it. It isn't extrapolated to a complete basis.", "plane_waves": "Four functionals that are used on metals' surfaces are shown for comparison, and enter no rate. They are PAW single points on the same structures and spins, with 10 Å or more between periodic images, and cutoffs centred on 510 or 570 eV. RPBE has no dispersion, and optB88-vdW is close kin to rev-vdW-DF2, so their agreement shows little.", "thermal_terms": "An ideal gas of rigid rotors with unscaled harmonic vibrations, in one conformer. The entropy of modes under about 100 cm⁻¹ is damped by Grimme's formula. All the methods share these terms, and the spin–orbit shift.", "charges_and_bond_orders": "Intrinsic charges come from the DFT code's own form of intrinsic atomic orbitals, and bond orders are Wiberg–Mayer indices in similar orbitals.", "rates": "A channel with a saddle has transition-state theory's rate, with no tunnelling. One without is a rough ceiling, as no path was calculated: the equilibrium constant, times the rate at which its products would rejoin at every collision of hard spheres 5 Å across. That ceiling and kT/h cap every channel. A barrier to rejoining, a change of spin or the need to line up can make the real rate lower by powers of ten. Each is then slowed to 100 Pa of N2 by Lindemann and Hinshelwood's formula, with strong collisions and harmonic states. They're forward rates alone, and an error of 10 kJ/mol changes one 8-fold at 300 °C. The shared entropies' error can be tenfold too, and isn't in the spread."}, "check_against_measurements": "On 36 measured main-group bond enthalpies (nearly all to H, halogens or alkyls, and none of them to Ga or In), ωB97M-V is off by a mean of 10 kJ/mol (3.1%), and passes the marks that were set beforehand. Against 5 measured rates of silanes' and aluminium alkyls' eliminations at high pressure, the rates were off by a mean factor of 18.1 in ωB97M-V, 19.8 in PBE0-D3(BJ) and 86.0 in r²SCAN-D4. As free-energy barriers, in ωB97M-V, 8 differences between them of over 0.2 eV (0.68 on average) were 29% off, and 100% had the right sign. So ωB97M-V missed our pass mark (tenfold, with differences under 50% off and 85% right in sign). No transition metal's rate was checked, nor the slowing at low pressure.", "searched": {"starts_of_the_molecule": 32, "channels_ranked_by_the_learned_potential": 9, "saddles_sought": 2, "saddles_that_it_found": 0}, "doubts": ["A molecule with a ring or a multiple bond often falls apart fastest by a shift of hydrogen, a retro-ene step or its ring's opening, which the total lacks.", "Some of these results are doubtful; see the notes after them."], "channels": [{"reaction": "cyclo[C(CCH)CHCHCHCHCH] → cyclo[C(CCH)CHCCHCHCH] + H", "how": "a covalent bond breaks", "products_less_the_molecule": {"enthalpy_at_298_K_kJ_per_mol": {"ωB97M-V": 475.3, "PBE0-D3(BJ)": 458.0, "r²SCAN-D4": 448.7, "ωB97M(2)": 476.1, "CCSD(T)": 471.7}, "agreement": "They agree on its sign, and span 27 kJ/mol, or 6% of ωB97M-V's.", "the_same_in_plane_waves": {"rev-vdW-DF2": 465.2, "r²SCAN+rVV10": 448.4, "optB88-vdW": 461.5, "RPBE": 441.4}, "PBE0-D3(BJ)_entropy_at_298_K_and_1_bar_J_per_mol_K": 126}, "ceiling_on_the_forward_rate_at_300_°C": {"log10_per_s_in_100_Pa_of_N2": {"ωB97M-V": -26.1, "PBE0-D3(BJ)": -24.5, "r²SCAN-D4": -23.6, "ωB97M(2)": -26.1, "CCSD(T)": -25.7}, "in_ωB97M-V": {"at_high_pressure": {"log10_per_s": -26.1, "Arrhenius_energy_kJ_per_mol": 477, "log10_of_the_prefactor_per_s": 17.4}, "log10_of_the_share_of_10_Pa_of_this_reactant_that_this_step_alone_would_split_at_equilibrium": -16.3}}}, {"reaction": "cyclo[C(CCH)CHCHCHCHCH] → cyclo[C(CCH)CHCHCCHCH] + H", "how": "a covalent bond breaks", "products_less_the_molecule": {"enthalpy_at_298_K_kJ_per_mol": {"ωB97M-V": 475.6, "PBE0-D3(BJ)": 458.8, "r²SCAN-D4": 450.1, "ωB97M(2)": 476.5, "CCSD(T)": 472.1}, "agreement": "They agree on its sign, and span 26 kJ/mol, or 6% of ωB97M-V's.", "the_same_in_plane_waves": {"rev-vdW-DF2": 466.8, "r²SCAN+rVV10": 449.8, "optB88-vdW": 463.0, "RPBE": 443.0}, "PBE0-D3(BJ)_entropy_at_298_K_and_1_bar_J_per_mol_K": 120}, "ceiling_on_the_forward_rate_at_300_°C": {"log10_per_s_in_100_Pa_of_N2": {"ωB97M-V": -26.4, "PBE0-D3(BJ)": -24.9, "r²SCAN-D4": -24.1, "ωB97M(2)": -26.5, "CCSD(T)": -26.1}, "in_ωB97M-V": {"at_high_pressure": {"log10_per_s": -26.4, "Arrhenius_energy_kJ_per_mol": 478, "log10_of_the_prefactor_per_s": 17.1}, "log10_of_the_share_of_10_Pa_of_this_reactant_that_this_step_alone_would_split_at_equilibrium": -16.5}}}, {"reaction": "cyclo[C(CCH)CHCHCHCHCH] → cyclo[C(CCH)CHCCCHCH] + H2", "how": "an elimination", "products_less_the_molecule": {"enthalpy_at_298_K_kJ_per_mol": {"ωB97M-V": 404.9, "PBE0-D3(BJ)": 418.3, "r²SCAN-D4": 398.0, "ωB97M(2)": 399.6, "CCSD(T)": 381.7}, "agreement": "They agree on its sign, and span 37 kJ/mol, or 9% of ωB97M-V's.", "the_same_in_plane_waves": {"rev-vdW-DF2": 369.4, "r²SCAN+rVV10": 397.6, "optB88-vdW": 367.3, "RPBE": 364.1}, "PBE0-D3(BJ)_entropy_at_298_K_and_1_bar_J_per_mol_K": 136}, "saddle": "In 48 tries the learned potential found no saddle that joins these, which doesn't show that there is none. It has no rate."}], "these_channels_together": {"conditions": "10 Pa of the vapour in 100 Pa of N2. In ωB97M-V at 300 °C the fastest is cyclo[C(CCH)CHCHCHCHCH] → cyclo[C(CCH)CHCCHCHCH] + H, which has only a ceiling. It's for single molecules, with no oligomer counted.", "fastest_of_them_at_300_°C": "the same in every method", "log10_of_the_ceiling_on_the_forward_rate_per_s": {"100 °C": {"ωB97M-V": -49.2, "PBE0-D3(BJ)": -46.8, "r²SCAN-D4": -45.5, "ωB97M(2)": -49.3, "CCSD(T)": -48.7}, "200 °C": {"ωB97M-V": -35.1, "PBE0-D3(BJ)": -33.2, "r²SCAN-D4": -32.2, "ωB97M(2)": -35.2, "CCSD(T)": -34.7}, "300 °C": {"ωB97M-V": -25.9, "PBE0-D3(BJ)": -24.3, "r²SCAN-D4": -23.5, "ωB97M(2)": -26.0, "CCSD(T)": -25.6}, "400 °C": {"ωB97M-V": -19.4, "PBE0-D3(BJ)": -18.1, "r²SCAN-D4": -17.4, "ωB97M(2)": -19.5, "CCSD(T)": -19.1}}, "spread_across_methods_in_powers_of_ten": {"100 °C": 3.8, "200 °C": 3.0, "300 °C": 2.5, "400 °C": 2.1}, "°C_at_which_the_ceiling_on_the_forward_rate_reaches_0.01_per_s": {"ωB97M-V": "over 800", "PBE0-D3(BJ)": "over 800", "r²SCAN-D4": "over 800", "ωB97M(2)": "over 800", "CCSD(T)": "over 800"}, "°C_at_which_cyclo[C(CCH)CHCHCHCHCH] → cyclo[C(CCH)CHCCHCHCH] + H_alone_would_split_1%_of_10_Pa_of_its_reactant_at_equilibrium": {"ωB97M-V": "over 800", "PBE0-D3(BJ)": "over 800", "r²SCAN-D4": "over 800", "ωB97M(2)": "over 800", "CCSD(T)": "over 800"}}, "species": [{"species": "cyclo[C(CCH)CHCHCHCHCH]", "spin_in_ωB97M-V": "singlet", "in_PBE0-D3(BJ)": {"bond_lengths_Å": {"C–H": [1.06, 1.08], "C–C": [1.2, 1.38, 1.39, 1.4, 1.42]}, "dipole_moment_D": 0.72, "highest_filled_level_eV": -6.9, "orbital_gap_eV": 5.82, "zero_point_energy_kJ_per_mol": 289.1, "entropy_at_298_K_J_per_mol_K": 326, "atoms_Å": "C 0.000 0.000 0.000; H -1.030 0.089 0.249; C 1.164 -0.100 -0.282; C 2.543 -0.219 -0.615; C 3.000 -1.314 -1.352; H 2.293 -2.070 -1.666; C 4.341 -1.425 -1.675; H 4.685 -2.278 -2.246; C 5.241 -0.450 -1.268; H 6.290 -0.541 -1.522; C 4.794 0.640 -0.536; H 5.493 1.403 -0.216; C 3.455 0.759 -0.209; H 3.100 1.607 0.362"}}, {"species": "cyclo[C(CCH)CHCHCCHCH]", "spin_in_ωB97M-V": "doublet", "in_PBE0-D3(BJ)": {"bond_lengths_Å": {"C–H": [1.06, 1.08], "C–C": [1.2, 1.37, 1.39, 1.4, 1.42]}, "atoms_Å": "C 0.000 0.000 0.000; H -0.558 -0.338 -0.839; C 0.631 0.382 0.949; C 1.378 0.835 2.073; C 1.039 0.403 3.359; H 0.205 -0.275 3.487; C 1.764 0.841 4.462; H 1.508 0.511 5.461; C 2.803 1.697 4.214; C 3.188 2.158 2.985; H 4.021 2.837 2.853; C 2.453 1.711 1.892; H 2.707 2.038 0.891"}}, {"species": "H", "spin_in_ωB97M-V": "doublet"}, {"species": "cyclo[C(CCH)CHCCHCHCH]", "spin_in_ωB97M-V": "doublet", "in_PBE0-D3(BJ)": {"bond_lengths_Å": {"C–H": [1.06, 1.08], "C–C": [1.2, 1.36, 1.37, 1.39, 1.4, 1.41, 1.42]}, "atoms_Å": "C 0.000 0.000 0.000; H -1.048 0.178 -0.006; C 1.185 -0.200 0.005; C 2.587 -0.440 0.019; C 3.187 -1.055 1.132; H 2.585 -1.349 1.982; C 4.535 -1.253 1.072; C 5.359 -0.910 0.035; H 6.426 -1.095 0.053; C 4.749 -0.300 -1.061; H 5.349 -0.005 -1.914; C 3.384 -0.069 -1.068; H 2.916 0.404 -1.921"}}, {"species": "cyclo[C(CCH)CHCCCHCH]", "spin_in_ωB97M-V": "singlet", "in_PBE0-D3(BJ)": {"bond_lengths_Å": {"C–H": [1.06, 1.08], "C–C": [1.2, 1.24, 1.37, 1.38, 1.4, 1.41, 1.42]}, "atoms_Å": "C 0.000 0.000 0.000; H 0.573 0.568 -0.693; C -0.645 -0.646 0.782; C -1.418 -1.396 1.713; C -2.422 -0.731 2.458; H -2.611 0.326 2.335; C -3.054 -1.612 3.295; C -2.828 -2.824 3.426; C -1.887 -3.577 2.764; H -1.690 -4.633 2.879; C -1.170 -2.774 1.871; H -0.387 -3.221 1.270"}}, {"species": "H2", "spin_in_ωB97M-V": "singlet", "in_PBE0-D3(BJ)": {"bond_lengths_Å": {"H–H": [0.74]}, "atoms_Å": "H 0.000 0.000 0.000; H -0.017 0.678 -0.309"}}], "relaxed_again_in_plane_waves": {"method": "From the same search, relaxed in rev-vdW-DF2 with the spin held, and with vibrations by finite differences. Its entropy is harmonic, at 1 bar, with softer modes raised to 50 cm⁻¹.", "species": [{"species": "cyclo[C(CCH)CHCHCHCHCH]", "in_rev-vdW-DF2": {"spin": "singlet", "entropy_at_298_K_J_per_mol_K": 331, "wavenumbers_cm⁻¹_(imaginary_as_negative)": "133 150 349 394 461 518 528 587 618 633 684 748 759 825 902 955 974 992 1024 1074 1152 1166 1199 1296 1334 1435 1479 1565 1596 2136 3079 3087 3096 3103 3107 3386"}}]}, "notes_on_the_results": {"doubts": ["The total lacks cyclo[C(CCH)CHCHCHCHCH] → cyclo[C(CCH)CHCCCHCH] + H2, which has no rate but may be faster."]}, "run_times": ["search over shapes, conformers and spins, with the learned potential OrbMol-v2, 5 runs (2 to 14 atoms): 13 to 47 s each on 4 vCPUs (AMD EPYC, Intel Xeon).", "rev-vdW-DF2 relaxations and vibrations in plane waves, in the DFT code (14 atoms): 958 s on 8 vCPUs (AMD EPYC).", "single points in four functionals in plane waves, in the DFT code, 7 runs (1 to 14 atoms): 44 to 274 s each on 8 vCPUs (AMD EPYC).", "PBE0-D3(BJ) relaxations and vibrations, in the DFT code (14 atoms): 38 s on 8 vCPUs (AMD EPYC).", "single points in four functionals, with PBE0's charges and bond orders, in the DFT code (14 atoms): 39 s on 8 vCPUs (AMD EPYC).", "survey of the ways to fall apart, with the learned potential OrbMol-v2 (14 atoms): 27 s on 4 vCPUs (AMD EPYC).", "CCSD(T) in a triple-zeta basis, and MP2 in a quadruple-zeta one, in the DFT code, 4 runs (12 to 14 atoms): 56 to 453 s each on 16 vCPUs (AMD EPYC).", "PBE0-D3(BJ) relaxations and vibrations, in the DFT code, 5 runs (1 to 13 atoms): 3 to 124 s each on 4 vCPUs (AMD EPYC).", "single points in four functionals, with PBE0's charges and bond orders, in the DFT code, 5 runs (1 to 13 atoms): 4 to 132 s each on 4 vCPUs (AMD EPYC).", "CCSD(T) in a triple-zeta basis, and MP2 in a quadruple-zeta one, in the DFT code, 2 runs (1 to 2 atoms): 2 to 3 s each on 4 vCPUs (AMD EPYC).", "search for a saddle point, with the learned potential OrbMol-v2, 2 runs (14 atoms): 145 to 149 s each on 4 vCPUs (AMD EPYC)."]}